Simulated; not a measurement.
{"formula": "RuHBr4", "space_group": "C2/c", "property": "Mössbauer parameters", "of": {"nucleus": "99Ru"}, "method": {"name": "r²SCAN+rVV10", "program": "dft", "known_error": "In our tests its isomer shifts missed 11 measured ones by 0.06 mm/s on average, of a range of 1.9."}, "notes": ["The parameters are for atoms at rest. Velocities are for the γ ray of 89.4 keV. The coupling is eQVzz, for the excited level's tabulated quadrupole moment Q of +231 mb (Stone, IAEA, INDC(NDS)-0833, 2021).", "The hyperfine field rests on the calculated magnetic order, leaves out its orbital and dipolar parts, which can be as large, and isn't given as a value. In our tests on two oxides, with parallel spins, it was 0.9 and 2.9 times the measured one.", "The isomer shift is against Ru metal, from the density at the nucleus by a straight line that is fitted to the measured shifts of 11 sites. Four of those are complex ions, which we calculated in salts of our own choice. We haven't compared this nucleus's calculated couplings with measured ones.", "The gradients are those of the magnetic state, whose order, uneven filling of the orbitals or slight distortion can give a site a gradient or an asymmetry that the structure's symmetry forbids.", "The gradient at Ru depends on how its open d shell is filled, which spin–orbit coupling, left out here, can change. In our tests on four salts of Fe with nearly degenerate d orbitals, the splittings were mostly 1.6 to 3 times too large.", "The remaining notes are on the crystal's structure and ground state.", "Without a U, the gap in r²SCAN+rVV10 of a compound with moments on an open d shell can be several times too narrow.", "r²SCAN+rVV10 can choose the wrong magnetic order, or give one to a crystal that really has none."], "caution": "The crystal's structure or ground state is in some doubt; see the notes after the results.", "values": {"sites": {"Ru": {"isomer_shift_mm_per_s": -0.66, "quadrupole_coupling_mm_per_s": -1.34, "Vzz_1e21_V_per_m2": -17.3, "asymmetry": 0.04, "Vzz_axis": "towards a neighbouring Br", "contact_hyperfine_field_T": null}}}, "structure": {"cell": {"a": 5.819, "b": 17.64, "c": 6.468, "beta": 93.21}, "sites": [["Ru", "4e", 0, 0.0508, 0.25], ["H", "4e", 0, 0.6496, 0.25], ["Br", "8f", 0.2361, 0.0476, 0.5886], ["Br", "8f", 0.2458, 0.1531, 0.1045]], "relaxed_in": "r²SCAN+rVV10", "starting_structure": "a calculated one from the Alexandria database"}, "ground_state": {"method": "r²SCAN+rVV10", "program": "dft", "energy_above_hull_meV_per_atom": 46, "magnetic_order": "antiferromagnetic", "kind_of_order_is_decided_in_this_method": false}, "notes_on_the_results": {"notes": ["At Ru the calculation gives a contact hyperfine field of size 17.5 T.", "By Löwdin's projections, Ru's d orbitals hold 6.97 electrons, and dxy + dx²−y² − (dxz + dyz)/2 − dz² is −0.58, with z along the axis of Vzz. These counts move charge from anions to cations, so they compare only between sites with like neighbours, and to about 0.03 electron. A positive imbalance makes Vzz more positive, but uneven p orbitals, which aren't counted, often outweigh it.", "The remaining notes are on the crystal's structure and ground state.", "The magnetic order is undecided, since the lowest states are too close to rank with confidence.", "The gap depends on the order: in r²SCAN+rVV10 and on the same k-points, another state, with a net moment of 1.0 μB per formula unit, has a gap that is 0.15 eV narrower.", "The ground state leaves out spin–orbit coupling, which is strong on Ru, and can change or remove the moments, and with them the order and any gap."]}, "run_times": {"this_property": ["r²SCAN+rVV10 single point with electric field gradients (24 atoms, 72 k-points, spin-polarised): 49 s on 16 vCPUs (Intel Xeon).", "r²SCAN+rVV10 single point (24 atoms, 72 k-points, spin-polarised): 65 s on 16 vCPUs (Intel Xeon).", "Together these used 30 vCPU-minutes."]}}